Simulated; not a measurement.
{"formula": "MgPdCu4", "space_group": "F-43m", "property": "electric field gradients and quadrupole couplings", "method": {"name": "r²SCAN", "program": "dft", "known_error": "In our tests on 74 crystals, 83 quadrupole couplings of various elements lay typically 10% from the measured ones, and within 25% four times in five, though small ones can be far off."}, "notes": ["The gradients are for atoms at rest. Vzz is the tensor's principal value of largest size. A coupling is the size of eQVzz/h, for the isotope's tabulated quadrupole moment Q (Stone, IAEA, INDC(NDS)-0833, 2021)."], "structure": {"cell": {"a": 6.813}, "sites": [["Mg", "4a", 0, 0, 0], ["Pd", "4c", 0.25, 0.25, 0.25], ["Cu", "16e", 0.6249, 0.6249, 0.6249]], "relaxed_in": "r²SCAN", "starting_structure": "a calculated one from the Alexandria database"}, "values": {"sites": {"Mg": {"Vzz_1e21_V_per_m2": 0.0}, "Pd": {"Vzz_1e21_V_per_m2": 0.0}, "Cu": {"Vzz_1e21_V_per_m2": -3.32, "asymmetry": 0.0, "Vzz_axis": "along ⟨111⟩", "isotope": "63Cu", "quadrupole_coupling_size_MHz": 17.6, "highest_NQR_line_MHz": 8.82}}}, "ground_state": {"method": "r²SCAN", "program": "dft", "energy_above_hull_meV_per_atom": 67, "magnetic_order": "none"}, "notes_on_the_results": {"notes": ["Among the atoms of Cu, Vzz lies along 4 different directions.", "By Löwdin's projections, Cu's d orbitals hold 9.81 electrons, and dxy + dx²−y² − (dxz + dyz)/2 − dz² is +0.04, with z along the axis of Vzz. These counts move charge from anions to cations, so they compare only between sites with like neighbours, and to about 0.03 electron. A positive imbalance makes Vzz more positive, but uneven p orbitals, which aren't counted, often outweigh it."]}, "run_times": {"this_property": ["r²SCAN single point with electric field gradients, 2 runs (6 atoms): 13 s (13×13×13 k-mesh) and 24 s (17×17×17 k-mesh) on 4 vCPUs (AMD EPYC).", "r²SCAN single point (6 atoms, 10×10×10 k-mesh): 12 s on 4 vCPUs (Intel Xeon).", "Together these used 3.3 vCPU-minutes."]}}